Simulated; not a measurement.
{"material": "amorphous Al₆₂Ba₂₀Si₁₈ oxynitride with 34% N", "nominal_atomic_percent": {"Al": 27.27, "Ba": 8.8, "N": 19.05, "O": 36.97, "Si": 7.92}, "how_its_cells_were_made": "The learned potential PET-MAD-S 1.6 cooled 6 melts of about 100 atoms (starting temperature 3700 to 4300 K) at 82 to 96 K/ps, with its pressure corrected to DFT's, to 45% of their starting temperature, and then to 300 K in a few ps. VASP, in r²SCAN+rVV10 without spin, then relaxed each glass's atoms and volume at 0 K. Springs kept the hot anions from pairing. So fast a quench leaves more disorder than a real glass has, and the composition may really crystallise or unmix.", "cell": "Number 3 of 6. One cell's values scatter about the glass's.", "atoms_in_the_cell": {"Al": 27, "Ba": 8, "N": 19, "O": 36, "Si": 8}, "structure": {"method": "A learned potential's quench, last relaxed in r²SCAN+rVV10 by our DFT code.", "cubic_cell_side_angstrom": 11.028, "positions_angstrom": {"Al": [[5.19, 8.38, 5.97], [4.76, 1.72, 8.87], [8.29, 6.46, 3.35], [10.36, 5.56, 1.61], [1.77, 4.23, 0.48], [5.8, 1.96, 3.14], [4.17, 4.64, 2.18], [10.52, 2.39, 10.17], [5.29, 4.95, 10.3], [7.2, 9.39, 4.1], [8.85, 3.08, 8.35], [7.07, 2.28, 10.99], [5.15, 6.52, 7.72], [10.72, 8.27, 7.87], [6.32, 10.83, 0.07], [10.93, 2.48, 2.06], [0.76, 10.66, 9.63], [5.48, 0.53, 5.32], [8.04, 7.42, 6.23], [0.04, 1.33, 4.83], [4.07, 10.34, 7.72], [9.22, 10.57, 9.82], [3.51, 10.28, 10.68], [7.02, 0.79, 8.04], [8.83, 3.44, 3.12], [2.44, 6.74, 6.67], [9.16, 10.32, 6.57]], "Ba": [[5.06, 7.9, 1.8], [1.58, 7.35, 10.31], [8.29, 7.65, 9.96], [6.47, 4.44, 5.34], [2.78, 10.8, 2.87], [2.75, 3.31, 4.57], [10.48, 9.09, 3.62], [10.51, 5.09, 6.34]], "N": [[5.65, 6.59, 9.48], [8.21, 10.66, 0.35], [8.75, 2.78, 10.29], [6.28, 1.18, 9.75], [7.81, 2.28, 7.15], [6.83, 1.64, 4.65], [8.35, 10.54, 8.18], [3.55, 5.55, 7.49], [10.71, 3.05, 8.45], [1.03, 0.59, 7.92], [6.64, 1.39, 1.56], [4.8, 8.62, 7.86], [6.29, 6.92, 6.35], [9.49, 0.67, 5.43], [9.25, 1.83, 2.23], [5.21, 0.72, 7.18], [5.58, 9.75, 4.85], [10.65, 9.17, 9.46], [4.56, 3.55, 9.23]], "O": [[8.74, 6.31, 5.04], [6.22, 9.15, 10.29], [8.13, 10.41, 3.02], [3.75, 5.93, 3.39], [8.37, 9.05, 5.49], [2.27, 8.17, 3.19], [5.18, 3.62, 3.16], [4.36, 1.24, 4.04], [8.97, 3.26, 4.89], [2.35, 3.06, 7.73], [3.78, 8.53, 10.37], [0.65, 2.56, 5.96], [0.91, 5.68, 0.96], [2.6, 9.74, 6.93], [1.67, 6.16, 5.08], [10.89, 9.5, 6.58], [10.54, 0.68, 10.26], [9.21, 5.44, 0.22], [0.57, 2.89, 0.45], [3.57, 7.59, 5.48], [9.75, 6.94, 2.47], [7.79, 4.83, 2.92], [2.76, 3.71, 1.81], [1.04, 7.16, 7.64], [3.71, 0.22, 9.24], [2.22, 4.7, 9.85], [9.25, 7.38, 7.52], [10.44, 4.12, 2.64], [7.16, 7.8, 3.25], [8.38, 4.83, 8.77], [6.8, 4.17, 10.91], [4.67, 10.54, 0.91], [4.61, 5.53, 0.78], [1.22, 11.03, 5.11], [1.83, 10.35, 11.01], [0.87, 1.75, 3.31]], "Si": [[8.27, 1.87, 5.53], [8.34, 4.42, 10.36], [8.18, 0.54, 1.83], [0.89, 2.26, 7.58], [5.14, 8.23, 9.48], [2.76, 6.98, 4.14], [3.16, 4.25, 8.57], [1.23, 10.52, 6.65]]}}, "density": {"method": "The volume that VASP's r²SCAN+rVV10 gave after the learned potential's quench.", "known_error": "It was 4% from the measured density (root mean square) in 45 oxide glasses and dense films.", "g_per_cm3": 3.58}, "thermal_conductivity": {"method": "Calculated by the harmonic theory of Allen and Feldman, in r²SCAN+rVV10 without spin, by our plane-wave PAW DFT code. That relaxed the cell's atoms again at its volume, to 0.003 eV/Å, and found its force constants by perturbation theory, at 500 eV and Γ. They were interpolated to 4×4×4 wavevectors, with the long-ranged forces of the Born charges. A mode's diffusivity sums its couplings to the others by the heat flux, and we gave that sum's delta function a Gaussian's standard deviation of 1.4 meV, which is four spacings of the lower half of the modes. The modes have Bose–Einstein statistics, and the structure is frozen at every temperature. Anharmonicity, the long free paths of sound waves, any electrons' heat and a film's interfaces are left out.", "known_error": "It usually reads low, and it failed its check on films. For about 55 bulk oxide glasses at room temperature, it gave a median 0.8 of the measured value, and 0.65 to 1.1 for eight in ten. About a quarter of those were measured as diffusivities, which we multiplied by our own heat capacities. For 19 oxide and nitride films the median was 0.8 too, but that range was 0.5 to 1.6, and it predicted the changes between one laboratory's films no better than assuming none. In–Zn and In–Ga–Zn oxides read 0.45 to 0.75, and no oxide of Hf or Zr could be checked. Other temperatures are nearly unchecked, and the cold values can be much lower still, as Si₃N₄'s was at 100 K.", "at_300_k_w_per_m_k": 0.87, "along_x_y_and_z_at_300_k_w_per_m_k": [0.888, 0.807, 0.915], "by_temperature_w_per_m_k": {"100 K": 0.367, "150 K": 0.555, "200 K": 0.694, "250 K": 0.796, "300 K": 0.87, "400 K": 0.967, "500 K": 1.02, "600 K": 1.06}}, "dielectric_response": {"method": "Perturbation theory in r²SCAN+rVV10 by our DFT code, on a shifted 2×2×2 mesh, with the ions' part from the harmonic modes at Γ. One soft mode can dominate that part in a cell.", "known_error": "These weren't themselves checked against measurements. In 356 oxide cells both constants were a median 2% above those of a method in VASP, whose static constant erred by about 25% against measured oxides. That one was 1.6 to 1.8 times too high for five of nine films with much La or Zr, and only 0.4 to 0.6 of the four highest measured constants, those of Nb₂O₅, SrTa₂O₆, LaLuO₃ and a bismuth borate.", "electronic_dielectric_constant": 3.24, "static_dielectric_constant": 9.2, "mean_born_charges_e": {"Al": 2.54, "Ba": 2.71, "N": -2.26, "O": -1.97, "Si": 2.97}}, "run_times": ["r²SCAN+rVV10 relaxation, perturbation theory with a field and Allen–Feldman sums in our DFT code (98 atoms): 349 s on 16 vCPUs (AMD EPYC)."]}